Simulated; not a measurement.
{"formula": "Y6Mg23Co", "space_group": "Fm-3m", "property": "relaxed structure and formation energy", "method": {"name": "r²SCAN", "program": "dft", "known_error": "On magnetic metals in our tests, it missed measured formation enthalpies by 0.08 eV per atom and volumes by 2% on average. Its competing phases and elements may have used any of our builds. Put on one zero, their energies agreed within 0.13 meV per atom in nine of ten, but about one magnetic run in fifty ended in another state."}, "notes": ["A learned potential took the relaxation's first steps, and DFT finished it. No distortion of lower symmetry was looked for, except any that an order of spins or orbitals brings, so the crystal may be unstable against one.", "The hull is built from a list of measured and predicted phases of these elements, in the same method. Most of those were relaxed by a learned potential and then loosely by DFT, which in a few left the potential's cell as it was.", "In our tests the cohesive energies of 22 transition metals missed by 0.4 eV per atom on average, and a compound carries its elements' errors in proportion.", "The states at the Fermi level are averaged over about 0.1 eV.", "A label such as Mg1 counts that element's sites, in the structure's order.", "The formation energy is relative to hcp Y (ferromagnetic in r²SCAN, unlike the real metal; the moments lower that metal by about 40 meV per Y atom), hcp Mg and ferromagnetic fcc Co (lower in r²SCAN than its usual form).", "Our list of phases has no other structure of this formula, so none was compared.", "r²SCAN puts the magnetic metals Cr, Fe and Co too low in energy beside many of their compounds, so one that has been made can seem unstable, most of all where that element is among its competing phases. In our tests, the formation energies of CoSb, Co₂P, Zr₂Co, HfCo₂, FeGe, FeSi and Cr₃Si lay about 0.1 to 0.2 eV per atom above measured ones, but those of Pt's alloys with Cr or Fe (CrPt₃, FePt, FePt₃ and Fe₃Pt) lay about as far below.", "r²SCAN can give a metal moments that are too large, or that the real one lacks, and can choose the wrong order."], "values": {"formation_energy_eV_per_atom": -0.084, "energy_above_hull_meV_per_atom": 0, "cohesive_energy_eV_per_atom": 2.38, "band_gap_eV": 0.0, "states_at_fermi_level_per_eV_per_atom": 0.61, "unenhanced_sommerfeld_coefficient_mJ_per_K2_per_mol_of_atoms": 1.43, "density_g_per_cm3": 2.62, "volume_Å3_per_atom": 24.29, "magnetic_order": "ferrimagnetic", "kind_of_order_is_decided_in_this_method": true, "net_moment_μB_per_formula_unit": 1.34, "dimensions_of_bonding": 3, "is_polar": false, "nearest_neighbours_Å": {"Y–Co": 2.71, "Mg–Mg": 2.92}, "neighbours": {"Y": "1 Co at 2.71 Å and 12 Mg (4 at 3.44, 4 at 3.64 and 4 at 3.67 Å)", "Mg1": "8 Mg at 2.98 Å [cube]", "Mg2": "8 Mg (4 at 2.92 and 4 at 3.13 Å) and 4 Y at 3.67 Å [icosahedron]", "Mg3": "10 Mg at 2.98 to 3.44 Å and 3 Y at 3.64 Å", "Mg4": "9 Mg (3 at 2.92, 3 at 3.16 and 3 at 3.24 Å) and 3 Y at 3.44 Å [icosahedron]", "Co": "6 Y at 2.71 Å [octahedron]"}, "shortest_distances_of_other_pairs_Å": {"Y–Y": 3.84}, "lowest_mixture_of_other_formulas": [{"formula": "Y2Mg7", "space_group": "Cmcm", "share_of_atoms": 0.844, "formation_energy_eV_per_atom": -0.092, "structure_is_by_analogy": true}, {"formula": "Mg", "share_of_atoms": 0.11}, {"formula": "Y3Co8", "space_group": "Im-3m", "share_of_atoms": 0.046, "formation_energy_eV_per_atom": -0.14, "structure_is_by_analogy": true}], "energy_above_that_mixture_meV_per_atom": -1}, "structure": {"cell": {"a": 14.284}, "sites": [["Y", "24e", 0.31, 0, 0], ["Mg", "4a", 0, 0, 0], ["Mg", "24d", 0, 0.25, 0.25], ["Mg", "32f", 0.1204, 0.1204, 0.1204], ["Mg", "32f", 0.3301, 0.3301, 0.3301], ["Co", "4b", 0.5, 0.5, 0.5]], "relaxed_in": "r²SCAN", "before_relaxation": {"source": "a guess, made by putting other elements into another crystal's structure, and relaxing or resizing it with learned potentials", "space_group": "Fm-3m", "cell": {"a": 14.267}, "sites": [["Y", "24e", 0.3101, 0, 0], ["Mg", "4a", 0, 0, 0], ["Mg", "24d", 0, 0.25, 0.25], ["Mg", "32f", 0.1202, 0.1202, 0.1202], ["Mg", "32f", 0.3304, 0.3304, 0.3304], ["Co", "4b", 0.5, 0.5, 0.5]]}}, "notes_on_the_results": {"notes": ["The relaxed crystal is itself among the listed phases, one built by analogy with a form of Ce₆Mg₂₃Si."]}, "run_times": {"relaxation_and_ground_state": ["The learned potential PET-OMat, first guess at the structure, which DFT may not use (30 atoms): 8 s on 4 vCPUs (AMD EPYC).", "r²SCAN single point, 2 runs (30 atoms): 16 s (16 k-points, spin-polarised) and 33 s (4×4×4 k-mesh, light settings) on 4 vCPUs.", "r²SCAN single point, 8 runs (spin-polarised): from 23 s (30 atoms, 4×4×4 k-mesh, light settings) to 4.8 min (120 atoms, 64 k-points) on 16 vCPUs (Intel Xeon), summing to 14 min.", "r²SCAN relaxation (30 atoms, 4×4×4 k-mesh, spin-polarised, 5 steps): 62 s on 16 vCPUs (Intel Xeon).", "r²SCAN single point with band energies (30 atoms, 256 k-points, bands at 32 k-points, spin-polarised): 3.4 min on 16 vCPUs (Intel Xeon).", "Together these used 5.1 vCPU-hours."]}}